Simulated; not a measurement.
{"title": "GeCl₂ leaving (*Si)GeCl₃, on Si₀.₅Ge₀.₅(100)-(2×1), with one Cl on each dimer atom (after 2 Cl₂), at site 2", "sort": "elimination of a divalent product", "process": "chemical etching, by neutral molecules or atoms in a vacuum, with no ions, light or solvent", "equation": "(*Si)GeCl₃ → *SiCl + GeCl₂(g)", "notation": "A star marks an atom that is bound to the rest of the solid, a dot a dangling bond, and (g) one molecule or atom in the gas.", "surface": "Si₀.₅Ge₀.₅(100)-(2×1), with one Cl on each dimer atom. The surface had already been through (*Si)₂(*SiCl)GeCl + Cl₂(g) → (*Si)₂GeCl₂ + *SiCl₂. Then came (*Si)₂GeCl₂ + Cl₂(g) → (*Si)GeCl₃ + *SiCl. Each earlier step gave the lowest such product that a search found, whatever its barrier.", "series": [{"series": "A surface atom hands back one end group and leaves with two (the atom's end groups: Cl₃; the atom's bonds to the solid: 1; the earlier steps: 2 × Cl₂; the group that moves: Cl)", "what_changes": "the surface and its site", "here": "Si₀.₅Ge₀.₅(100)-(2×1), with one Cl on each dimer atom; site 2; (*Si)GeCl₃"}, {"series": "A surface atom hands back one end group and leaves with two (the surface: Si₀.₅Ge₀.₅(100)-(2×1), with one X on each dimer atom; the site: atom 50, (*Si)GeX₃; the atom's end groups: X₃; the atom's bonds to the solid: 1; the earlier steps: 2 × X₂; the group that moves: X)", "what_changes": "the halogen X", "here": "Cl"}], "method": {"slab": "The slab was cut from the bulk crystal, with 7 atomic layers and an H-capped back. The lowest 2 layers and their H are held. For this record DFT relaxed all but the 32 held atoms of the slab's 84 (Ge₂₈Si₂₈H₁₆Cl₁₂), in a periodic cell of 11.07 by 11.07 Å at 90° (1.22 nm²) that is 27.5 Å high.", "dft": "Plane-wave PAW DFT, with a cutoff of 510 eV (around which the plane waves fade out), a 2×2 mesh of k-points shifted from Γ by 0.5 and 0.5 of a step, Gaussian smearing of 0.01 eV and a dipole correction. Each gas is one molecule in a box, at the same cutoff. Structures were converged on r²SCAN+rVV10's own forces, to 0.03 eV/Å unless a doubt says otherwise, by our optimiser, in which a learned potential only chooses the next point. Each energy is then a single point with a search for lower electronic states, magnetic ones included. The values in HSE06-D3(BJ), rev-vdW-DF2 and RPBE are such single points on r²SCAN+rVV10's structures, and not those methods' own minima or saddles. RPBE has no dispersion term, so can put a state that dispersion binds, as it does a large adsorbed molecule, far too high.", "search": "Paths were searched with the potential PET-MAD (PET-MAD-S 1.6, learned from r²SCAN without spin), with D3(BJ) added. From 3 choices of reacting atoms it relaxed 106 poses with the bonds half made, tried to climb from 13 of them to saddles, and drove the bonds from 10 other starts, and found 21 paths, repeats included. 5 of the lowest paths were then tried in DFT. The record gives the lowest, preferring those without side reactions. Each saddle has a negative curvature in DFT, and was followed down on both sides. A lower path, or another reaction altogether, may exist. Beside those counts, a second search from 30 new starts, with another learned potential, offered DFT two further paths. The lowest product was also sought by a second search, from new starts.", "clusters": "A value “on a cluster” is the slab's in HSE06-D3(BJ), plus the named method's less HSE06-D3(BJ)'s on H15Cl5Ge5Si4, which is cut from each structure around the reacting atoms, with H on its 15 cut bonds. A gas is its own cluster. Those runs are the DFT code's, all-electron and scalar-relativistic, with the functionals in x2c-TZVPPall with added diffuse functions, and with no counterpoise correction. Whatever the cluster leaves out, such as most of a molecule's binding by dispersion, stays the hybrid's. As a test of the cut, the change from r²SCAN+rVV10 to HSE06-D3(BJ) in the barrier differs by 0.01 eV between cluster and slab, or 4% of that value. The lowest product has a cluster of its own, around its reacting atoms and any other changed bonds, which is cut from the surface before the step too. No test of that cut is given.", "zero_point_terms": "They are harmonic, from the vibrations of 9 atoms at and around the reacting bonds, with all the others held.", "warnings": "The optimiser's points go through the program's interface for dynamics, which can warn of a trajectory's energy whenever the search jumps to an unrelated structure. A real change of electronic state at a given structure shows against its single point, and is then listed as a doubt."}, "known_errors": ["Against seven measured activation energies of eliminations from silanes, halodisilanes and germanes in the gas, r²SCAN+rVV10 with zero-point terms was off by 0.18 eV on average (8%), and missed our mark on the changes between like reactions (0.28 eV off, or about 100% of their mean size). On those molecules ωB97M-V (7%) and CCSD(T) (5%) met our marks. Taking SiF₂, SiCl₂, GeCl₂ or GeBr₂ out of a whole dimer on a perfect (100) terrace needed about twice the energy that their measured desorption temperatures imply (2.1 eV or 93% more, for an assumed prefactor of 10¹⁴ per second), which missed our mark, so a real face probably loses them by another route.", "In a random 44 steps with a whole barrier, a harder search from another seed moved that by a mean 0.04 eV (3%), and lowered no highest saddle by over 0.05 eV, but in two it found only a barrier 0.3 or 0.5 eV (5 or 48%) higher. Of eight with a partial or stray path, it lowered one by 1.05 eV (75% of those barriers' mean). Of 11 with no barrier, it gave a saddle in one. ", "Energies are electronic ones, extrapolated to no smearing, with no zero-point, thermal or entropy terms and no spin–orbit coupling. They hold for this slab and coverage, and the slab's size wasn't varied for this case.", "A surface that earlier steps prepared may not be in its lowest form. ", "The earlier steps leave the group in a pit, where its neighbours' new atoms can press on it, and its leaving relieves that strain. "], "doubts": ["The alloy is one random arrangement, with each layer half Ge and every dimer Si–Ge, whereas Ge gathers at a real face.", "Some of these results are doubtful; see the notes after them."], "reacting_bonds": {"mechanism_searched": "The reacting Ge atom hands Cl to the Si atom below it, and leaves.", "site_and_mechanism": "directly", "bonds_to_form": ["Si47–Cl81"], "bonds_to_break": ["Ge50–Cl81", "Ge50–Si47"]}, "outcome": "Two saddles were found on the path. The step's largest rise is from the path's end to the products apart.", "values": [{"quantity": "barrier", "definition": "The energy of saddle 2 less that of intermediate 1. It's the path's largest rise from a minimum to a later saddle. Each method takes its own largest such value, among the sound states that it calculated, so in HSE06-D3(BJ) and ωB97M-V on a cluster it's from the surface before the step to saddle 1.", "eV": {"r²SCAN+rVV10": 0.24, "HSE06-D3(BJ)": 0.36, "rev-vdW-DF2": 0.19, "RPBE": -0.05, "ωB97M-V on a cluster": 0.39}, "agreement": "The slab's 3 methods with dispersion span 0.17 eV, or 71% of r²SCAN+rVV10's value. RPBE, without dispersion, has the opposite sign to r²SCAN+rVV10.", "zero_point_term_to_add_eV": {"r²SCAN+rVV10": -0.01}}, {"quantity": "reverse barrier", "definition": "The energy of saddle 1 less that of the path's end. It's the largest such rise on the way back from the path's end.", "eV": {"r²SCAN+rVV10": 0.73, "HSE06-D3(BJ)": 0.91, "rev-vdW-DF2": 0.74, "RPBE": 1.03, "ωB97M-V on a cluster": 1.15}, "agreement": "The slab's 3 methods with dispersion span 0.18 eV, or 25% of r²SCAN+rVV10's value.", "zero_point_term_to_add_eV": {"r²SCAN+rVV10": -0.02}}, {"quantity": "largest rise", "definition": "Each method's own largest rise from one state to a later one, between the reactants and the products, among the states that it calculated. In r²SCAN+rVV10 it's from the path's end to the products apart.", "eV": {"r²SCAN+rVV10": 0.38, "HSE06-D3(BJ)": 0.5, "rev-vdW-DF2": 0.34, "RPBE": 0.0, "ωB97M-V on a cluster": 0.45}, "agreement": "The slab's 3 methods with dispersion span 0.16 eV, or 42% of r²SCAN+rVV10's value.", "zero_point_term_to_add_eV": {"r²SCAN+rVV10": -0.01}}, {"quantity": "reaction energy", "definition": "The energy of the products apart less that of the surface before the step. It's negative where the step releases energy. The surface after is the lowest of 2 relaxed forms.", "eV": {"HSE06-D3(BJ)": -0.05, "rev-vdW-DF2": -0.39, "RPBE": -1.69, "ωB97M-V on a cluster": -0.31}, "zero_point_term_to_add_eV": {"r²SCAN+rVV10": -0.03}}, {"quantity": "reaction energy to the lowest product found", "definition": "The same equation's energy, to the lowest product of a separate search over sites and conformers, which a learned potential proposed and DFT relaxed. No path to that product was calculated. This case's series take this value. Its route or site: directly. In it Si47 is bonded to Cl74, Si55, Ge39 and Ge38; Cl74 is bonded to Si47.", "eV": {"r²SCAN+rVV10": -0.21, "HSE06-D3(BJ)": -0.12, "rev-vdW-DF2": -0.48, "RPBE": -1.81, "ωB97M-V on a cluster": -0.37}, "agreement": "The slab's 3 methods with dispersion agree on the sign, and span 0.36 eV, or 171% of r²SCAN+rVV10's value. RPBE, without dispersion, has the same sign as r²SCAN+rVV10."}, {"quantity": "reaction energy before anything leaves", "definition": "The energy of the path's end less that of the surface before the step.", "eV": {"r²SCAN+rVV10": -0.51, "HSE06-D3(BJ)": -0.55, "rev-vdW-DF2": -0.73, "RPBE": -1.42, "ωB97M-V on a cluster": -0.76}, "agreement": "The slab's 3 methods with dispersion agree on the sign, and span 0.22 eV, or 43% of r²SCAN+rVV10's value. RPBE, without dispersion, has the same sign as r²SCAN+rVV10.", "zero_point_term_to_add_eV": {"r²SCAN+rVV10": -0.02}}, {"quantity": "desorption energy of what leaves", "definition": "The energy of the products apart less that of the path's end. It includes the surface's relaxation afterwards, and no barrier to it was searched for.", "eV": {"r²SCAN+rVV10": 0.38, "HSE06-D3(BJ)": 0.5, "rev-vdW-DF2": 0.34, "RPBE": -0.27, "ωB97M-V on a cluster": 0.45}, "agreement": "The slab's 3 methods with dispersion agree on the sign, and span 0.16 eV, or 42% of r²SCAN+rVV10's value. RPBE, without dispersion, has the opposite sign to r²SCAN+rVV10.", "zero_point_term_to_add_eV": {"r²SCAN+rVV10": -0.01}}], "rate_constants": {"about": "log₁₀ of rates in s⁻¹ over one saddle at one site, by harmonic transition-state theory. Each takes its method's energies, and r²SCAN+rVV10's quantum vibrations of the atoms that the zero-point terms cover, with those under 50 cm⁻¹ raised to that. The spread is that of the methods with dispersion. It isn't the whole error, since tunnelling, other paths, anharmonic motion and the other atoms' entropy are left out. None is given where a barrier is too low for the theory, or from a molecule that the method binds by under 3kT. They haven't been checked against measurements, and aren't rates of growth or etching.", "tables": [{"of": "From intermediate 1 over saddle 2. Another stretch of the step rises by more than this barrier, so the whole step can be slower. In HSE06-D3(BJ) and ωB97M-V on a cluster another of the path's rises is larger, so there the step can be slower than this.", "rates": [{"celsius": 25, "log10_per_second": {"r²SCAN+rVV10": 8.7, "HSE06-D3(BJ)": 9.2, "rev-vdW-DF2": 9.5, "RPBE": null, "ωB97M-V on a cluster": 10.3}, "spread_in_decades": 1.6}, {"celsius": 250, "log10_per_second": {"r²SCAN+rVV10": 10.5, "HSE06-D3(BJ)": 10.8, "rev-vdW-DF2": 10.9, "RPBE": null, "ωB97M-V on a cluster": 11.4}, "spread_in_decades": 0.9}, {"celsius": 600, "log10_per_second": {"r²SCAN+rVV10": 11.4, "HSE06-D3(BJ)": 11.6, "rev-vdW-DF2": 11.7, "RPBE": null, "ωB97M-V on a cluster": 12.0}, "spread_in_decades": 0.6}]}, {"of": "Backwards from the path's end over saddle 1.", "rates": [{"celsius": 25, "log10_per_second": {"r²SCAN+rVV10": -0.4, "HSE06-D3(BJ)": -3.4, "rev-vdW-DF2": -0.5, "RPBE": null, "ωB97M-V on a cluster": -7.5}, "spread_in_decades": 7.1}, {"celsius": 250, "log10_per_second": {"r²SCAN+rVV10": 4.8, "HSE06-D3(BJ)": 3.1, "rev-vdW-DF2": 4.7, "RPBE": null, "ωB97M-V on a cluster": 0.8}, "spread_in_decades": 4.0}, {"celsius": 600, "log10_per_second": {"r²SCAN+rVV10": 7.6, "HSE06-D3(BJ)": 6.6, "rev-vdW-DF2": 7.6, "RPBE": null, "ωB97M-V on a cluster": 5.2}, "spread_in_decades": 2.4}]}]}, "notes": ["Where two minima follow each other on the path, the saddle between them wasn't located. They can differ in conformation or in bonding."], "states": {"about": "All of these are r²SCAN+rVV10's, unless a key names another method. An atom's number is its place in the cell, and a bonded neighbour is any atom within about 1.3 times the sum of the covalent radii, which at a saddle can be a mere contact. Energies count from the surface before the step, with any arriving gas far away. An imaginary wavenumber is from DFT's curvature along a direction that the optimiser's model gave, so its size is a lower limit. Bader's charges are left out where their basins were doubtful, and on a slab with covalent bonds between like atoms, where their signs can mislead. Löwdin's are on another scale, and are too positive by the electrons that their orbitals miss, as their mean shows. A slab's gap and edges are those of the whole thin slab at its k-points, surface states and underside included, so they aren't the material's own. Those points omit Γ, so they can overstate even the slab's gap, and serve only to compare states. Where a molecule has no bound empty level, its LUMO is a state of its box. The dipole is the whole cell's, and is positive where its positive end is on top.", "in_order": [{"state": "the surface before the step", "is": "a minimum", "energy_eV": 0.0, "lengths_Å": {"Si47–Cl81": 3.77, "Ge50–Cl81": 2.17, "Ge50–Si47": 2.52}, "bonded_neighbours_Å": {"Si47": "Si55 2.37, Ge38 2.46, Ge39 2.48, Ge50 2.52", "Ge50": "Cl83 2.17, Cl81 2.17, Cl74 2.17, Si47 2.52", "Cl81": "Ge50 2.17"}, "loewdin_charges_e": {"Si47": 0.11, "Ge50": 0.7, "Cl81": -0.21, "mean of all atoms": 0.04}, "gap_eV": {"r²SCAN+rVV10": 1.56, "HSE06-D3(BJ)": 1.98}, "band_edges_from_the_vacuum_eV": {"r²SCAN+rVV10": {"highest_filled": -6.51, "lowest_empty": -4.95}, "HSE06-D3(BJ)": {"highest_filled": -6.79, "lowest_empty": -4.81}}, "dipole_e_Å": -1.03}, {"state": "the path's start", "is": "a minimum", "energy_eV": 0.0, "lengths_Å": {"Si47–Cl81": 3.76, "Ge50–Cl81": 2.17, "Ge50–Si47": 2.52}}, {"state": "saddle 1", "is": "a saddle", "energy_eV": 0.22, "lengths_Å": {"Si47–Cl81": 3.96, "Ge50–Cl81": 2.26, "Ge50–Si47": 3.38}, "angles_deg": {"Ge50–Cl81–Si47": 58, "Ge50–Si47–Cl81": 35}, "imaginary_wavenumber_per_cm": 21, "bonded_neighbours_Å": {"Si47": "Si55 2.37, Ge39 2.41, Ge38 2.44, Cl84 2.49", "Ge50": "Cl74 2.19, Cl83 2.22, Cl81 2.26", "Cl81": "Ge50 2.26"}, "loewdin_charges_e": {"Si47": 0.24, "Ge50": 0.52, "Cl81": -0.29, "mean of all atoms": 0.04}, "gap_eV": {"r²SCAN+rVV10": 0.96, "HSE06-D3(BJ)": 1.29}, "dipole_e_Å": -1.43, "other_bonds_since_the_reactants": "Si47–Cl84 formed"}, {"state": "intermediate 1", "is": "a minimum", "energy_eV": -0.09, "lengths_Å": {"Si47–Cl81": 3.55, "Ge50–Cl81": 2.72, "Ge50–Si47": 4.06}, "bonded_neighbours_Å": {"Si47": "Si55 2.38, Ge38 2.38, Ge39 2.38, Cl84 2.43", "Ge50": "Cl74 2.19, Cl83 2.23, Cl81 2.72", "Cl81": "Si55 2.21, Ge50 2.72"}, "loewdin_charges_e": {"Si47": 0.28, "Ge50": 0.44, "Cl81": -0.19, "mean of all atoms": 0.04}, "gap_eV": {"r²SCAN+rVV10": 1.1, "HSE06-D3(BJ)": 1.5}, "dipole_e_Å": -1.42, "other_bonds_since_the_reactants": "Si47–Cl84 and Si55–Cl81 formed"}, {"state": "intermediate 2", "is": "a minimum", "energy_eV": -0.07, "lengths_Å": {"Si47–Cl81": 3.41, "Ge50–Cl81": 2.76, "Ge50–Si47": 5.53}, "other_bonds_since_the_reactants": "Si47–Cl84 and Si55–Cl81 formed"}, {"state": "saddle 2", "is": "a saddle", "energy_eV": 0.15, "lengths_Å": {"Si47–Cl81": 2.73, "Ge50–Cl81": 2.71, "Ge50–Si47": 5.18}, "angles_deg": {"Ge50–Cl81–Si47": 145, "Ge50–Si47–Cl81": 18}, "imaginary_wavenumber_per_cm": 112, "bonded_neighbours_Å": {"Si47": "Si55 2.34, Ge38 2.38, Ge39 2.39", "Ge50": "Cl74 2.21, Cl83 2.23, Cl81 2.71", "Cl81": "Si55 2.49, Ge50 2.71"}, "loewdin_charges_e": {"Si47": 0.32, "Ge50": 0.54, "Cl81": -0.26, "mean of all atoms": 0.04}, "gap_eV": {"r²SCAN+rVV10": 1.17, "HSE06-D3(BJ)": 1.58}, "dipole_e_Å": -1.26, "other_bonds_since_the_reactants": "Si55–Cl81 formed"}, {"state": "the path's end", "is": "a minimum", "energy_eV": -0.51, "lengths_Å": {"Si47–Cl81": 2.07, "Ge50–Cl81": 3.51, "Ge50–Si47": 5.12}, "bonded_neighbours_Å": {"Si47": "Cl81 2.07, Si55 2.31, Ge38 2.37, Ge39 2.39", "Ge50": "Cl74 2.19, Cl83 2.20", "Cl81": "Si47 2.07"}, "loewdin_charges_e": {"Si47": 0.36, "Ge50": 0.57, "Cl81": -0.18, "mean of all atoms": 0.04}, "gap_eV": {"r²SCAN+rVV10": 1.52, "HSE06-D3(BJ)": 1.95}, "dipole_e_Å": -0.98}, {"state": "the surface after the step", "is": "a minimum", "lengths_Å": {"Si47–Cl81": 2.06}, "bonded_neighbours_Å": {"Si47": "Cl81 2.06, Si55 2.31, Ge38 2.35, Ge39 2.38", "Cl81": "Si47 2.06"}, "loewdin_charges_e": {"Si47": 0.36, "Cl81": -0.19, "mean of all atoms": 0.04}, "gap_eV": {"r²SCAN+rVV10": 1.52, "HSE06-D3(BJ)": 1.95}, "band_edges_from_the_vacuum_eV": {"r²SCAN+rVV10": {"highest_filled": -6.28, "lowest_empty": -4.76}, "HSE06-D3(BJ)": {"highest_filled": -6.58, "lowest_empty": -4.63}}, "dipole_e_Å": -0.89}, {"state": "the leaving gas", "is": "a molecule of GeCl₂", "bonded_neighbours_Å": {"Ge50": "Cl74 2.18, Cl83 2.18"}, "loewdin_charges_e": {"Ge50": 0.61, "mean of all atoms": 0.05}, "homo_lumo_gap_eV": {"r²SCAN+rVV10": 3.62, "HSE06-D3(BJ)": 4.37}}]}, "structures": {"about": "Positions in Å of the reacting groups and the atoms that hold them, with the vacuum along +z. The minima and saddles are r²SCAN+rVV10's. The slab is periodic in its plane, so two bonded atoms may be printed a cell apart.", "the path's start": "Ge38 10.99 8.35 12.59; Ge39 8.41 11.01 12.77; Si47 9.90 9.75 14.28; Ge50 9.24 9.28 16.67; Si55 11.87 10.73 15.16; Cl74 8.77 11.38 16.95; Cl81 11.06 8.70 17.71; Cl83 7.81 8.45 18.07; Cl84 6.99 8.43 15.02", "saddle 1": "Ge38 10.95 8.38 12.55; Ge39 8.37 11.10 12.60; Si47 9.78 9.85 14.09; Ge50 9.01 9.82 17.39; Si55 11.70 10.72 15.19; Cl74 8.92 11.16 19.11; Cl81 10.99 8.78 17.71; Cl83 7.61 8.28 18.15; Cl84 7.97 8.30 14.80", "saddle 2": "Ge38 11.02 8.30 12.47; Ge39 8.33 11.08 12.57; Si47 9.91 9.86 13.88; Ge50 9.58 9.37 19.03; Si55 11.61 10.77 15.20; Cl74 10.82 7.68 19.70; Cl81 10.34 9.03 16.45; Cl83 7.66 8.30 18.68; Cl84 7.84 8.32 14.88", "the path's end": "Ge38 11.06 8.31 12.40; Ge39 8.35 11.03 12.58; Si47 9.97 9.82 13.86; Ge50 8.83 9.77 18.85; Si55 11.73 10.79 15.00; Cl74 10.66 8.67 19.32; Cl81 9.49 8.74 15.56; Cl83 7.39 8.12 18.95; Cl84 6.62 8.15 15.51"}, "notes_on_the_results": {"doubts": ["The layer is crowded, with a Cl of the reacting atom 3.06 Å from another atom's, and the energies include that strain or its relief."]}, "run_times": ["search for the lowest product with the learned potential PET-MAD and D3(BJ), 3 runs (82 to 84 atoms): 235 to 315 s each on 16 vCPUs (AMD EPYC).", "r²SCAN+rVV10 relaxation, with the learned potential PET-MAD choosing the steps, 11 runs (80 to 84 atoms): 36 to 169 s each on 16 vCPUs (AMD EPYC, Intel Xeon).", "r²SCAN+rVV10 single point, with a search for lower electronic states, 17 runs (80 to 84 atoms): 75 to 314 s each on 16 vCPUs (AMD EPYC, Intel Xeon, Intel Xeon 6975P-C).", "r²SCAN+rVV10 relaxation of a molecule in the DFT code, with the learned potential PET-MAD choosing the steps, 2 runs (2 to 3 atoms): 10 to 17 s each on 8 vCPUs (AMD EPYC).", "r²SCAN+rVV10 single point of a molecule in the DFT code, with a search for lower electronic states, 2 runs (2 to 3 atoms): 13 to 16 s each on 8 vCPUs (AMD EPYC).", "relaxations with the learned potential PET-MAD and D3(BJ) (84 atoms): 115 s on 8 vCPUs (Intel Xeon).", "search for the step's paths with the learned potential PET-MAD and D3(BJ) (84 atoms): 1,120 s on 16 vCPUs (Intel Xeon).", "starts for a second search with the learned potential PET-MAD and D3(BJ) (84 atoms): 186 s on 8 vCPUs (Intel Xeon).", "searches for saddles and their ends with a learned potential, and not DFT (84 atoms): 105 s on one shared H100.", "single points on a second search's paths with the learned potential PET-MAD and D3(BJ) (84 atoms): 34 s on 4 vCPUs (Intel Xeon).", "r²SCAN+rVV10 search for saddles and their ends in the DFT code, with the learned potential PET-MAD choosing the steps (84 atoms): 4,114 s on 16 vCPUs (Intel Xeon).", "first guesses at the step's saddles with the learned potential PET-MAD and D3(BJ) (84 atoms): 388 s on 16 vCPUs (AMD EPYC).", "relaxations with a learned potential, and not DFT (81 atoms): 13 s on one shared H100.", "checks of the proposed structures with the learned potential PET-MAD and D3(BJ) (84 atoms): 24 s on 8 vCPUs (Intel Xeon).", "rev-vdW-DF2 single point, with a search for lower electronic states, 2 runs (81 to 84 atoms): 153 to 184 s each on 16 vCPUs (Intel Xeon).", "RPBE single point, with a search for lower electronic states, 2 runs (81 to 84 atoms): 158 to 176 s each on 16 vCPUs (Intel Xeon).", "HSE06-D3(BJ) single point, with a search for lower electronic states, 2 runs (81 to 84 atoms): 549 to 904 s each on 16 vCPUs (AMD EPYC).", "ωB97M-V single point, with a search for lower electronic states (81 atoms): 1,927 s on 16 vCPUs (AMD EPYC).", "rev-vdW-DF2 single point of a molecule in the DFT code, with a search for lower electronic states (3 atoms): 32 s on 8 vCPUs (Intel Xeon).", "RPBE single point of a molecule in the DFT code, with a search for lower electronic states (3 atoms): 19 s on 8 vCPUs (Intel Xeon).", "HSE06-D3(BJ) single point of a molecule in the DFT code, with a search for lower electronic states (3 atoms): 34 s on 8 vCPUs (Intel Xeon).", "rev-vdW-DF2 single points on 5 structures in the DFT code, with a search for lower electronic states (84 atoms): 866 s on 16 vCPUs (Intel Xeon).", "RPBE single points on 5 structures in the DFT code, with a search for lower electronic states (84 atoms): 1,409 s on 16 vCPUs (Intel Xeon).", "HSE06-D3(BJ) single points on 5 structures in the DFT code, with a search for lower electronic states (84 atoms): 4,369 s on 16 vCPUs (Intel Xeon).", "r²SCAN+rVV10 force constants by finite differences in the DFT code, 6 runs (81 to 84 atoms): 738 to 1,260 s each on 16 vCPUs (AMD EPYC 9755, Intel Xeon Platinum 8488C).", "r²SCAN+rVV10 force constants by finite differences in the DFT code (3 atoms): 101 s on 8 vCPUs (Intel Xeon).", "single points of a molecule or a capped cluster in HSE06-D3(BJ), ωB97M-V, r²SCAN+rVV10, in a triple-zeta basis, in the DFT code, 5 runs (29 atoms): 37 to 83 s each on 16 vCPUs (AMD EPYC, Intel Xeon).", "single points of a molecule or a capped cluster in HSE06-D3(BJ), ωB97M-V, r²SCAN+rVV10, in a triple-zeta basis, in the DFT code, 4 runs (3 to 26 atoms): 8 to 71 s each on 8 vCPUs (AMD EPYC, AMD EPYC 9755)."]}